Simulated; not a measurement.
{"formula": "Li2AuSn2", "space_group": "I4_1/amd", "property": "surface energy and work function", "of": {"face": "(1 0 1)", "termination": "Li, with Au at 0.33 Å beneath it as cut"}, "method": {"name": "r²SCAN on a slab", "program": "dft", "known_error": "In our r²SCAN tests, work functions were 0.2 eV too low on average and up to 0.7 (37 faces of 16 crystals), and five elements' mean surface energies within 21% of measurement; compounds' are untested."}, "notes": ["The surface stress is rough: in our test on one face of a metal, it went from 0.8 to 1.9 N/m with the mesh and the thickness.", "The slab is bare and stoichiometric. A learned potential (PET-OMat) chose its cut and starting positions, from which r²SCAN relaxed it. A reconstruction may have been missed, and no other thickness was tried.", "The values leave out spin–orbit coupling."], "values": {"surface_energy_J_per_m2": 0.67, "work_function_eV": 3.99, "tensile_surface_stress_averaged_over_directions_N_per_m": 0.4, "outer_atoms_move_out_from_slab_middle_A": {"Li": -0.41}}, "structure": {"origin_choice": 2, "cell": {"a": 4.582, "c": 19.755}, "sites": [["Li", "8e", 0, 0.25, 0.0511], ["Au", "4a", 0, 0.75, 0.125], ["Sn", "8e", 0, 0.25, 0.202]], "relaxed_in": "r²SCAN", "starting_structure": "a calculated one from the Materials Project", "slab": {"atoms": 30, "thickness_A": 13.4, "surface_cell": {"a": 4.58, "b": 10.4, "gamma": 102.7}}}, "ground_state": {"method": "r²SCAN", "program": "dft", "energy_above_hull_meV_per_atom": 0, "magnetic_order": "none"}, "notes_on_the_results": {"notes": ["The cut breaks 21.5 Li–Sn (3.01 to 3.24 Å), 6.5 Li–Li (3.05 Å), 4.3 Au–Sn (2.75 Å), 4.3 Li–Au (2.72 Å) and 2.2 Sn–Sn (2.97 Å) bonds per nm², for the two new faces together.", "Another cut of this face gives 0.81 J/m²."]}, "run_times": {"this_property": ["The learned potential PET-OMat, first guess at the structure, which DFT may not use (10 atoms): 8 s on 4 vCPUs (AMD EPYC).", "The learned potential PET-OMat, screening and relaxations of candidate slabs, 3 runs (at most 112 atoms): from 48 s (1 face) to 5.2 min (13 faces) on 16 vCPUs (AMD EPYC), summing to 7.0 min.", "r²SCAN relaxation in a fixed cell, 4 runs (cell with vacuum): from 41 s (40 atoms, 36 k-points, 5 steps) to 71 s (30 atoms, 32 k-points, 8 steps) on 16 vCPUs (AMD EPYC), summing to 3.7 min.", "r²SCAN single point, 7 runs: from 29 s (10 atoms, 1,080 k-points) to 69 s (30 atoms, 72 k-points, cell with vacuum) on 16 vCPUs (AMD EPYC), summing to 5.4 min.", "Together these used 4.3 vCPU-hours.", "These runs were for 4 cuts of its faces together."]}}